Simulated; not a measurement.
{"formula": "Cu2ZnO4", "space_group": "R3m", "property": "band gap", "method": {"name": "HSE06, without phonons or spin–orbit coupling", "program": "dft", "known_error": "In our tests on nine magnetic oxides of copper, HSE06's gap was always wider than the measured one, by 1.4 eV on average."}, "notes": ["Whether the gap is direct is judged in the zone of the magnetic cell, which is twice as large as the crystal's primitive cell and folds its bands.", "HSE06 can hold up moments and open a false gap in a compound of more than divalent copper that is really a metal.", "The remaining notes are on the crystal's structure and ground state.", "Without a U, r²SCAN can turn an insulating oxide or halide with moments into a metal.", "r²SCAN can give a metal moments that are too large, or that the real one lacks, and can choose the wrong order."], "values": {"band_gap_eV": 0.53, "gap_type": "indirect", "least_direct_gap_eV": 0.75}, "structure": {"cell": {"a": 5.829, "c": 14.469}, "sites": [["Cu", "3a", 0, 0, 0], ["Cu", "9b", 0.1672, 0.8328, 0.2093], ["Zn", "3a", 0, 0, 0.3772], ["Zn", "3a", 0, 0, 0.7535], ["O", "3a", 0, 0, 0.136], ["O", "3a", 0, 0, 0.6165], ["O", "9b", 0.1544, 0.8456, 0.4664], ["O", "9b", 0.1773, 0.8227, 0.9539]], "relaxed_in": "r²SCAN", "starting_structure": "a calculated one from the Materials Project"}, "ground_state": {"method": "r²SCAN", "program": "dft", "energy_above_hull_meV_per_atom": 85, "band_gap_eV": 0.0, "magnetic_order": "antiferromagnetic"}, "notes_on_the_results": {"notes": ["The structure was relaxed as a metal's, since r²SCAN leaves it no gap.", "The remaining notes are on the crystal's structure and ground state.", "The crystal lies 85 meV per atom above another structure of this formula, one from the Materials Project in space group Fd-3m."]}, "run_times": {"this_property": ["HSE06 single point with band energies, 6 runs (28 atoms, 64 k-points, spin-polarised): from 2.3 min (bands at 10 k-points) to 3.9 min (bands at 6 k-points) on 32 vCPUs, summing to 17 min.", "PBEsol+U single point, 6 runs (28 atoms, 16 k-points, spin-polarised): 12 to 29 s each on 4 vCPUs (AMD EPYC), summing to 1.9 min.", "PBEsol+U search for the lowest filling of the orbitals (28 atoms, 16 k-points, spin-polarised, light settings): 17 s on 4 vCPUs (AMD EPYC).", "Together these used 9.0 vCPU-hours."]}}